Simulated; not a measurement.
{"formula": "AgInTeS", "space_group": "Cc", "property": "self-trapping of a carrier as a small polaron", "of": {"carrier": "electron"}, "method": {"name": "r²SCAN+rVV10 supercell at one k-point, searched from several distortions in PBEsol, with the carrier's self-interaction avoided by taking its energy from an orbital of the distorted, neutral cell and its forces from a run with a twentieth of it, and corrected for the cell's size", "program": "VASP 6.6.1, with our DFT code for the permittivities, and pydefect 0.10.1 for the correction", "known_error": "In 34 cases in oxides and halides, of which only three were free holes, it agreed with measurement on whether a carrier traps itself."}, "notes": ["A starting distortion around a single atom was calculated for In, and for no other element.", "The values leave out spin–orbit coupling.", "The remaining notes are on the crystal's structure and ground state.", "r²SCAN+rVV10 puts Cu's and Ag's filled d levels too high, so such a compound's gap is typically 0.6 to 1.1 eV too narrow, and can close."], "values": {"trapping_energy_eV": 0.0}, "structure": {"cell": {"a": 8.691, "b": 8.729, "c": 7.32, "beta": 124.99}, "sites": [["Ag", "4a", 0, 0.1568, 0], ["In", "4a", 0.0345, 0.3861, 0.5001], ["Te", "4a", 0.1433, 0.1172, 0.7469], ["S", "4a", 0.1464, 0.3856, 0.2531]], "relaxed_in": "r²SCAN+rVV10", "starting_structure": "a calculated one from the Open Quantum Materials Database"}, "ground_state": {"method": "r²SCAN+rVV10", "program": "our DFT code", "energy_above_hull_meV_per_atom": 34, "magnetic_order": "none"}, "repeats": [{"of": "the study of self-trapping", "report": ["Our DFT code checked the electron's lowest localised state with r²SCAN+rVV10, on VASP's structures and with its own PAW files. It didn't repeat the search or the permittivities. Its orbitals weren't examined, so only VASP's show that the electron is localised, and on which atoms. With VASP's values in brackets, the electron costs 0.93 eV more than a free one (0.93). Its hopping barrier is 0.00 eV (0.00), since a free electron needn't hop.", "Our DFT code only recomputed the energies on VASP's structures."], "run_times": {"this_calculation": ["Our DFT code, r²SCAN+rVV10 single point, 2 runs (48 atoms, 1 k-point): 24 to 32 s each on 4 vCPUs (Intel Xeon).", "Our DFT code, r²SCAN+rVV10 single point with band energies (8 atoms, 80 k-points, bands at 16 k-points): 20 s on 4 vCPUs (Intel Xeon).", "pydefect, finite-size charge corrections: 4 s on 4 vCPUs (AMD EPYC).", "Together these used 5.3 vCPU-minutes."]}}], "notes_on_the_results": {"notes": ["The supercell has 48 atoms, and its images lie 11.4 Å apart. In that cell, at one mean-value k-point, away from Γ, VASP relaxed two starting distortions with PBEsol, in which none bound the electron, and then the likeliest of them with r²SCAN+rVV10. In r²SCAN+rVV10, at that k-point, the undistorted cell's lowest empty orbital is 31% on Te, 29% on In, 24% on S and 16% on Ag, counting only what lies within spheres about the atoms, which would miss much of it if it is s-like.", "No self-trapped electron was found. Held on and around one In (one with 2 S and 2 Te neighbours), it costs 0.93 eV more than a free electron at the conduction-band bottom, and is on the verge of spreading out. So the trapping energy is given as 0. A large polaron, wider than the cell, isn't ruled out."]}, "run_times": {"this_property": ["Our DFT code, r²SCAN single point, 2 runs (8 atoms): 7 s (45 k-points) and 15 s (180 k-points) on 4 vCPUs (AMD EPYC).", "Our DFT code, r²SCAN single point with band energies (8 atoms, 5×5×5 k-mesh, bands at 171 k-points): 21 s on 16 vCPUs (AMD EPYC).", "Our DFT code, r²SCAN single point with band energies (8 atoms, 5×5×5 k-mesh, bands at 5 k-points): 23 s on 4 vCPUs (AMD EPYC).", "Our DFT code, r²SCAN DFPT Γ-point phonons, permittivity and Born charges with their ground state (8 atoms, 180 k-points, further k-points of its own for the field's response): 2.6 min on 16 vCPUs (AMD EPYC).", "pydefect, finite-size charge corrections, 2 runs: 2 to 3 s each on 4 vCPUs (Intel Xeon)."]}}